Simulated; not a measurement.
{"property": "local vibrational modes of a defect", "host": "bulk 2H-MoS₂", "formula": "MoS2", "defect": "C on a site of S paired with F on a site of S", "symbol": "C_S–F_S", "charge": "-1", "space_group_of_the_host": "P6_3/mmc", "series": ["Local modes of C on a site of S paired with another defect, in bulk 2H-MoS₂", "Local modes of C_S–F_S in bulk 2H-MoS₂, by charge", "Local modes of C_S–F_S(-1) across hosts"], "method": "Every value is calculated by DFT, and not measured, in the plane-wave PAW program VASP 6.6.1, and is in the meta-GGA r²SCAN unless it's under another method's name. The cell has 72 sites, on the measured lattice (Physical Review B 65, 0921051, 2002), with one mean-value k-point, a cutoff of 500 eV and the PAW files C_GW_new, F_GW_new, Mo_sv_GW and S_GW. Its charge has a uniform background, and its forces no correction for that. Each run began with a rough one in PBEsol, from neutral atoms, whose mismatch in charge can set off a BRMIX warning there. The form and spin that it starts from were the lowest at this charge in HSE06, in a search of many sites, shapes and spins in our DFT code, on an earlier build, in which this charge is stable for some Fermi levels. That leaves out states whose carrier spreads into the host's bands. Such a search misses a lower form in about 4% of cases. r²SCAN relaxed that start, and moved each light atom (C#1 and F#2) by ±0.02 Å along three axes. The other force constants began as the perfect supercell's in r²SCAN, with guessed springs for new bonds. Those that a local mode needs were then calculated, by further moves along it, until at least 95% of it lay along calculated moves. That analysis is by our own code. To compare methods, the screened hybrid HSE06 and the GGAs PBEsol and RPBE were each set to relax the defect in that cell, and to move it there along the highest of those modes, up to three (only the highest of a degenerate set), allowing for a small change in their shape. All keep that one lattice. Each method's own would change its values. There is no dispersion term, spin–orbit coupling, temperature or zero-point expansion of the lattice.", "lab_check": "For modes of heavier atoms, r²SCAN passed a check against 45 measured lines in semiconductors, with none in an oxide. It found no mode for one. Its harmonic values of the rest were 2.0% off on average and 9% at worst, and its changes between defects in one host were 8% off, with the right sign in 269 of the 270 that were over 3%. HSE06 was about 2% off, and PBEsol and RPBE 3 to 4% too low. Over both H and heavier atoms, 45 isotope shifts were 4.6% off. Most of the measured lines were read in abstracts, reviews and tables, and no mode in a gap of the host's bands was among them.", "known_error": "In 95 defects in oxides, nitrides and other crystals with wide gaps, a cell of about twice this size changed local modes by 0.5% on average and 2.6% at most, but for one that relaxed otherwise. A 2×2×2 k-mesh changed those of about 120 defects by 0.2% on average and 3% at most. Harder PAW files at 950 eV changed 115 defects' modes by 0.5% on average and 7% at most. Moving every atom changed three defects' by at most 0.2%. A mode near a band's edge can count as local in one cell and not in another, and one can be missed if it's weakly localised, above all in a gap, or if it lies mostly on a displaced neighbour. Under 1,000 cm⁻¹ HSE06's values, which come from its forces, are now and then rough. ", "definitions": "A local mode here lies outside the perfect crystal's phonon bands (over 1% above their top, or in a gap and 2.5% clear of them), and has at least 30% of its kinetic energy on the light atoms and their neighbours. The defect's other atoms may have modes of their own, which are given apart, and only where they were calculated and lie over 2% above the bands. The point group is that of the atoms within about 3 Å of the defect, to 0.05 Å. Modes that it makes degenerate are given as one, at their mean, since the cell's shape and its k-points can split them, and can lower the point group too. Wavenumbers are harmonic unless they're called anharmonic, and are for each element's commonest isotope. Whether a mode shows in infrared absorption or Raman scattering isn't calculated. A light atom's force constants and own wavenumbers are with every other atom held, along its three principal axes, and aren't lines of a spectrum. Its quartiles are those of the wavenumbers among which its kinetic energy along that axis is shared once all atoms move. Inside the host's bands these are rough, since they rest mostly on the perfect crystal's force constants, and are no sharp lines. A small v is a vacancy.", "structure_in_r²SCAN": {"shape": "One C lies 0.70 Å from a 3-fold site of S, with 3 Mo at 1.94 to 1.99 Å and 1 F at 2.50 Å. One F lies 0.37 Å from a 3-fold site of S, with 3 Mo at 2.23 to 2.77 Å, 1 C at 2.50 Å and 2 S at 2.88 Å. Those two atoms are 2.50 Å apart.", "point_group": "Cs", "atoms_Å": {"C#1": "0.000 0.000 0.000", "F#2": "0.329 -0.190 2.470", "Mo#3": "-1.549 0.892 0.753", "Mo#4": "1.544 0.849 0.920", "Mo#5": "0.034 -1.763 0.922"}, "largest_force_left_eV/Å": 0.009}, "electrons_in_r²SCAN": {"net_spin_μB": 0, "least_gap_within_one_spin_at_the_k_point_eV": 1.06, "energies_of_other_net_spins_above_it_unrelaxed_eV": {"2 μB": 0.83}}, "top_of_the_host's_phonon_bands_in_r²SCAN": "476 cm⁻¹, from the force constants of a perfect cell of 120 sites. Those lack the long-range field of the longest longitudinal optical waves, which may lie higher, or in a gap. Without that field a gap among the optical bands can also close, and a mode in it then isn't listed.", "local_modes": [{"r²SCAN_wavenumber_cm⁻¹": 722, "degeneracy": 1, "lies": "52% above the host's phonon bands", "shares_of_its_kinetic_energy": {"C#1": 0.93, "Mo#3": 0.04}, "moves_for_a_longest_of_1": {"C#1": "0.88 -0.46 0.08", "F#2": "0.01 -0.01 -0.05", "Mo#3": "-0.06 0.03 0.01"}, "changes_of_bonds_with_those_moves": {"C#1–Mo#3": 0.95, "C#1–Mo#4": -0.55, "C#1–Mo#5": -0.49, "C#1–F#2": -0.28}, "direction_of_C#1's_move": "85° from the c axis", "isotopes_in_r²SCAN": [{"change": "¹³C in place of ¹²C at C#1", "wavenumber_cm⁻¹": 696, "shift_cm⁻¹": -26.5}], "by_method_cm⁻¹": {"r²SCAN": 722, "HSE06": 747, "PBEsol": 721, "RPBE": 703}, "methods'_range_as_%_of_their_mean": 6.1}, {"r²SCAN_wavenumber_cm⁻¹": 649, "degeneracy": 1, "lies": "36% above the host's phonon bands", "shares_of_its_kinetic_energy": {"C#1": 0.93, "Mo#5": 0.03, "Mo#4": 0.02}, "moves_for_a_longest_of_1": {"C#1": "0.47 0.88 0.00", "Mo#4": "-0.04 -0.04 -0.01", "Mo#5": "-0.02 -0.05 0.01"}, "changes_of_bonds_with_those_moves": {"C#1–Mo#4": -0.79, "C#1–Mo#5": 0.83}, "direction_of_C#1's_move": "90° from the c axis", "isotopes_in_r²SCAN": [{"change": "¹³C in place of ¹²C at C#1", "wavenumber_cm⁻¹": 625, "shift_cm⁻¹": -23.7}], "by_method_cm⁻¹": {"r²SCAN": 649, "HSE06": 648, "PBEsol": 639, "RPBE": 636}, "methods'_range_as_%_of_their_mean": 2.0}, {"r²SCAN_wavenumber_cm⁻¹": 628, "degeneracy": 1, "lies": "32% above the host's phonon bands", "shares_of_its_kinetic_energy": {"C#1": 0.85, "F#2": 0.04, "Mo#3": 0.04, "Mo#4": 0.03, "Mo#5": 0.03}, "moves_for_a_longest_of_1": {"C#1": "0.07 -0.04 -1.00", "F#2": "0.03 -0.02 0.17", "Mo#3": "-0.06 0.03 0.04", "Mo#4": "0.04 0.03 0.04", "Mo#5": "0.00 -0.05 0.04"}, "changes_of_bonds_with_those_moves": {"C#1–Mo#3": 0.53, "C#1–Mo#4": 0.49, "C#1–Mo#5": 0.49, "F#2–Mo#5": 0.11, "F#2–Mo#4": 0.11, "C#1–F#2": 1.14, "F#2–Mo#3": 0.16}, "direction_of_C#1's_move": "4° from the c axis", "isotopes_in_r²SCAN": [{"change": "¹³C in place of ¹²C at C#1", "wavenumber_cm⁻¹": 607, "shift_cm⁻¹": -21.0}], "by_method_cm⁻¹": {"r²SCAN": 628, "HSE06": 624, "PBEsol": 612, "RPBE": 610}, "methods'_range_as_%_of_their_mean": 2.9}, {"r²SCAN_wavenumber_cm⁻¹": 261, "degeneracy": 1, "lies": "in the gap between the host's phonon bands, from 241 to 287 cm⁻¹", "shares_of_its_kinetic_energy": {"F#2": 0.21, "Mo#5": 0.18, "Mo#4": 0.17, "Mo#3": 0.13, "C#1": 0.03}, "moves_for_a_longest_of_1": {"C#1": "0.01 0.00 -0.44", "F#2": "0.85 -0.53 0.01", "Mo#3": "0.30 -0.17 0.00", "Mo#4": "-0.38 -0.13 -0.01", "Mo#5": "-0.07 0.40 0.00"}, "changes_of_bonds_with_those_moves": {"C#1–Mo#3": -0.13, "C#1–Mo#4": -0.16, "C#1–Mo#5": -0.16, "F#2–Mo#5": -0.52, "F#2–Mo#4": -0.47, "C#1–F#2": 0.59, "F#2–Mo#3": 0.52}, "direction_of_F#2's_move": "89° from the c axis", "isotopes_in_r²SCAN": [{"change": "¹³C in place of ¹²C at C#1", "wavenumber_cm⁻¹": 261, "shift_cm⁻¹": -0.3}]}], "light_atoms_in_r²SCAN": [{"atom": "C#1", "neighbours_Å": {"Mo#3": 1.94, "Mo#4": 1.988, "Mo#5": 1.99}, "principal_axes": [{"axis": "-0.88 0.46 -0.10", "force_constant_eV/Å²": 21.6, "own_wavenumber_cm⁻¹": 700, "quartiles_cm⁻¹": [720, 720, 720]}, {"axis": "0.47 0.88 -0.01", "force_constant_eV/Å²": 17.4, "own_wavenumber_cm⁻¹": 628, "quartiles_cm⁻¹": [650, 650, 650]}, {"axis": "-0.08 0.05 1.00", "force_constant_eV/Å²": 15.2, "own_wavenumber_cm⁻¹": 587, "quartiles_cm⁻¹": [630, 630, 630]}]}, {"atom": "F#2", "neighbours_Å": {"Mo#5": 2.226, "Mo#4": 2.227, "C#1": 2.498, "Mo#3": 2.765}, "principal_axes": [{"axis": "-0.07 0.04 1.00", "force_constant_eV/Å²": 9.67, "own_wavenumber_cm⁻¹": 372, "quartiles_cm⁻¹": [340, 350, 400]}, {"axis": "0.39 0.92 -0.01", "force_constant_eV/Å²": 2.89, "own_wavenumber_cm⁻¹": 203, "quartiles_cm⁻¹": [180, 210, 210]}, {"axis": "0.92 -0.39 0.08", "force_constant_eV/Å²": 2.7, "own_wavenumber_cm⁻¹": 196, "quartiles_cm⁻¹": [130, 180, 260]}]}], "bonds_by_method_Å": {"mean from C#1 to Mo#3, Mo#4 and Mo#5": {"r²SCAN": 1.972, "HSE06": 1.965, "PBEsol": 1.975, "RPBE": 1.982}, "mean from F#2 to Mo#5 and Mo#4": {"r²SCAN": 2.226, "HSE06": 2.2, "PBEsol": 2.21, "RPBE": 2.262}}, "host_crystal": {"primitive_cell_Å": ["3.1690 0.0000 0.0000", "-1.5845 2.7444 0.0000", "0.0000 0.0000 12.3240"], "supercell_matrices": {"72 sites": [[2, 4, 0], [2, -2, 0], [-1, 0, -1]]}}, "run_times": ["r²SCAN relaxation, force constants and local modes, in VASP, in the small cell (72 atoms): 2,496 s on 16 vCPUs (AMD EPYC).", "HSE06 relaxation and displacements, in VASP, in the small cell (72 atoms): 5,785 s on 32 vCPUs (Intel Xeon).", "PBEsol relaxation and displacements, in VASP, in the small cell (72 atoms): 1,126 s on 16 vCPUs (Intel Xeon).", "RPBE relaxation and displacements, in VASP, in the small cell (72 atoms): 662 s on 16 vCPUs (AMD EPYC).", "r²SCAN single point at another spin, in VASP, in the small cell (72 atoms): 248 s on 16 vCPUs (Intel Xeon)."]}